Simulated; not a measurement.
{"step": "CCHCHC* + O* → CCHCC* + OH*", "face": "Mo(110)", "about": "Part of a network of reactions for the thermal atomic layer deposition of Mo on itself. The slab was cut from the crystal at rev-vdW-DF2's lattice (a = 3.149 Å), and is 6.7 Å thick, with its lowest 50% of atoms held. In rev-vdW-DF2's tests of this slab with Cl, CO and an adatom, a finer k-mesh than the energies' moved an energy of adsorption by up to 0.03 eV (1.5%), a wider cell (where the site was the same) by 0.02 eV (0.8%), and more held layers by 0.02 eV (0.9%), where the percentages are of those energies' mean size. ", "method": "Plane-wave PAW DFT in our DFT code. rev-vdW-DF2 made the structures and vibrations, from starts that learned potentials proposed, and r²SCAN+rVV10, optB88-vdW and RPBE are single points on those structures. optB88-vdW is close kin to rev-vdW-DF2, so their agreement shows little, and RPBE has no dispersion, so it binds large fragments too weakly. A star marks what is adsorbed. Each fragment is alone in its cell on a clean face, where a film that grows is crowded and rough. Energies are electronic, with no zero-point energy unless they say so. The slab is Mo64, with its lowest 32 atoms held, in a cell of 1.12 nm² by 22.5 Å, with a dipole correction. Its k-mesh is 2×2 shifted for structures and 3×3 for energies, which are extrapolated from a Gaussian smearing of 0.2 eV. Each energy had a search for lower electronic states. rev-vdW-DF2's also tested for a magnet, and the other methods have spin only where it found one. Wavenumbers are with the slab held still, so by the reduced mass the stretch of a bond to one of its atoms is too low, by up to about half where that atom is much the lighter. Reactants and products are each at their lowest found, and apart, from runs that aren't among those timed here. Atoms count as bonded within 1.22 times the sum of their covalent radii plus 0.1 Å, and hollows of different stacking aren't told apart.", "search": "The learned potential PET-MAD began 18 scans and 40 guesses with the bonds half made, and refined the lowest, which it also tried at 24 other places. Another learned potential climbed from 32 copies of the lowest tops. DFT tried 4 of the lowest paths, and a lower one may exist. Moves between sites and conformers are taken to be faster than the step. One calculator jumped between all these structures, which is the likely cause of any warning on its trajectory's energy.", "known_errors": ["Against 15 barriers of small molecules on Ru, Rh, Ir and NiAl, derived from measurements (three are those of functionals that match molecular beams, one of them RPBE), the mean absolute error was 0.41 eV (46% of the mean size) in rev-vdW-DF2, 0.50 (55%) in r²SCAN+rVV10, 0.35 (39%) in optB88-vdW and 0.16 (18%) in RPBE. On average rev-vdW-DF2 put the 7 from the gas 0.56 eV (77%) too low, the 5 splittings on the surface 0.29 eV (31%) too low and the 3 recombinations 0.28 eV (22%) too high. In rev-vdW-DF2, 29 differences between them of over 0.2 eV (0.87 on average) were 58% off, and 86% had the right sign. So rev-vdW-DF2 missed our pass mark (0.2 eV and 25%, with differences under 50% off and 85% right in sign). RPBE met it. Trends between faces are barely tested. No measured case had a halogen, a precursor or a large ligand, or was on Mo or a silicide.", "A random 162 steps were searched again on PET-MAD alone, about three times as hard and from another seed. In rev-vdW-DF2 its top was over 0.1 eV lower (about 14% of a typical barrier) in 24, and that much higher in 11. Only 10 of the lower ones were converged saddles that lead to the products, and those were at most 0.5 eV lower.", "As a test of the program alone, VASP made r²SCAN+rVV10 single points on the same structures for 1099 steps of smaller fragments without spin. Its barriers differed from our DFT code's by a mean 0.004 eV (0.6% of their mean size), and by at most 0.03."], "outcome": "The top is a saddle that was converged on DFT's forces, with a negative curvature along its mode. DFT relaxations from its two sides gave the structures before and after it. Those could stop at 0.05 eV/Å, so either may be a shelf and no true minimum.", "top_above_the_reactants_eV": {"rev-vdW-DF2": 2.22, "r²SCAN+rVV10": 2.37, "optB88-vdW": 2.34, "RPBE": 2.34, "range": "0.15 eV, 6% of their mean size (0.15 eV without RPBE)"}, "reaction_energy_eV": {"rev-vdW-DF2": 1.1, "r²SCAN+rVV10": 1.12, "optB88-vdW": 1.17, "RPBE": 1.18, "range": "0.08 eV, 7% of their mean size (0.07 eV without RPBE)", "signs": "agree"}, "rates": {"about": "By transition-state theory, at kT/h over the highest in free energy of the top and the two sides, with no tunnelling, diffusion or count of equivalent paths. Where two fragments meet, a constant is per site, and is to be multiplied by both coverages. The adsorbate's atoms vibrate harmonically on a rigid slab, with imaginary modes and those under 50 cm⁻¹ raised to that, which understates the entropy of what is loosely bound.", "°C": [200, 300, 400], "forward": {"rev-vdW-DF2_zero_point_change_to_the_top_eV": -0.16, "rev-vdW-DF2_prefactor_over_the_top_at_300_°C_per_s": "6.1e+12", "log10_rate_constant_per_s": {"rev-vdW-DF2": [-9.3, -5.4, -2.6], "r²SCAN+rVV10": [-10.9, -6.7, -3.7], "optB88-vdW": [-10.5, -6.4, -3.5], "RPBE": [-10.6, -6.4, -3.5], "range": [1.6, 1.3, 1.1], "range_without_RPBE": [1.6, 1.3, 1.1]}}, "backward": {"rev-vdW-DF2_zero_point_change_to_the_top_eV": -0.12, "rev-vdW-DF2_prefactor_over_the_top_at_300_°C_per_s": "4.3e+12", "log10_rate_constant_per_s": {"rev-vdW-DF2": [2.1, 3.9, 5.2], "r²SCAN+rVV10": [0.6, 2.7, 4.2], "optB88-vdW": [1.5, 3.4, 4.8], "RPBE": [1.6, 3.5, 4.9], "range": [1.5, 1.2, 1.0], "range_without_RPBE": [1.5, 1.2, 1.0]}}}, "in_rev-vdW-DF2": {"apart": {"CCHCHC*": "C to 3 Mo (×2); C to 2 Mo; C to 1 Mo", "O*": "O to 3 Mo", "CCHCC*": "C to 3 Mo (×3); C to 1 Mo", "OH*": "O to 3 Mo"}, "along_the_path": {"before": {"eV_against_the_top_on_the_structures_mesh": -1.29, "parting_C2–H3_Å": 1.1, "forming_H3–O7_Å": 2.81, "bonded": "C to 3 Mo (×2); C to 1 Mo (×2); O to 3 Mo"}, "top": {"eV_against_the_top_on_the_structures_mesh": 0.0, "parting_C2–H3_Å": 1.56, "forming_H3–O7_Å": 1.26, "bonded": "C to 4 Mo; C to 2 Mo; H to 1 Mo; C to 1 Mo; C to 3 Mo; O to 3 Mo"}, "after": {"eV_against_the_top_on_the_structures_mesh": -0.97, "parting_C2–H3_Å": 3.27, "forming_H3–O7_Å": 0.97, "bonded": "C to 3 Mo (×3); C to 1 Mo; O to 3 Mo"}}, "at_the_top": {"bonds_to_the_slab_Å": {"C1–Mo(s)": [2.07, 2.25, 2.38, 2.43], "C2–Mo(s)": [2.18, 2.32], "H3–Mo(s)": [1.98], "C4–Mo(s)": [2.25], "C6–Mo(s)": [2.08, 2.14, 2.22], "O7–Mo(s)": [2.1, 2.14, 2.21]}, "own_bonds_Å": {"C1–C2": 1.4, "C2–C4": 1.47, "C4–H5": 1.1, "C4–C6": 1.42}, "bader_charge_e": -2.73, "bader_charges_e": {"C1": -0.78, "C2": -0.41, "H3": 0.39, "C4": -0.11, "H5": 0.07, "C6": -0.79, "O7": -1.09}, "work_function_eV": {"clean": 4.84, "with_it": 4.76}, "d_band_centre_of_the_bonded_atoms_when_clean_eV": -0.21, "largest_move_of_a_slab_atom_Å": 0.25, "wavenumbers_cm-1": "1565i 225 267 301 331 367 383 434 454 465 476 495 616 750 926 1049 1141 1239 1280 1456 3027", "structure_Å": "C1 0.00 0.00 1.27; C2 0.06 -1.28 1.84; H3 -1.33 -1.99 1.86; C4 1.23 -2.07 2.25; H5 1.87 -1.75 3.08; C6 1.49 -3.19 1.43; O7 -2.47 -2.33 1.44; Mo(s) -1.03 -1.51 -0.03; Mo(s) -1.71 1.14 0.06; Mo(s) 1.65 -1.39 0.15; Mo(s) 1.04 1.30 0.04; Mo(s) 0.09 -4.05 0.05; Mo(s) 2.84 -4.05 0.10; Mo(s) -2.60 -3.98 0.09; Mo(s) -3.73 -1.35 0.08"}}, "run_times": ["a search for a fragment's poses with the learned potential PET-MAD (70 atoms): 234 s on 16 vCPUs (AMD EPYC).", "a search for a step's saddles with the learned potential PET-MAD (71 atoms): 379 s on 16 vCPUs (Intel Xeon).", "rev-vdW-DF2 search for a saddle and its ends in our DFT code, with the learned potential PET-MAD choosing the steps, 2 runs (71 atoms): 401 to 1,040 s each on 16 vCPUs (AMD EPYC).", "rev-vdW-DF2 relaxation of a slab in our DFT code (64 atoms): 29 s on 16 vCPUs (AMD EPYC).", "rev-vdW-DF2 single point on a slab in our DFT code, with a search for lower electronic states, 3 runs (64 to 71 atoms): 19 to 282 s each on 16 vCPUs (AMD EPYC).", "r²SCAN+rVV10 single point on a slab in our DFT code, with a search for lower electronic states, 2 runs (64 to 71 atoms): 123 to 152 s each on 16 vCPUs (AMD EPYC).", "optB88-vdW single point on a slab in our DFT code, with a search for lower electronic states, 2 runs (64 to 71 atoms): 37 to 48 s each on 16 vCPUs (AMD EPYC).", "RPBE single point on a slab in our DFT code, with a search for lower electronic states, 2 runs (64 to 71 atoms): 32 to 49 s each on 16 vCPUs (AMD EPYC).", "searches for saddles and their ends with a learned potential, and not DFT (71 atoms): 13 s on one shared H100.", "rev-vdW-DF2 force constants of an adsorbate by finite differences in our DFT code, 2 runs (71 atoms): 296 to 358 s each on 16 vCPUs (AMD EPYC)."]}